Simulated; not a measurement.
{"material": "amorphous SiO₂/largely crystalline HfO₂ with an oxide layer of 50% Mg and 50% Nb, at 10.9×10¹⁴ cations/cm²", "family": "thinner and thicker dipole layers between amorphous silica and largely crystalline hafnia", "design": {"dopant": "Mg", "codopant": "Nb", "share": 50, "cations": 12}, "added_cations_1e14_per_cm2": {"Mg": 5.44, "Nb": 5.44}, "method": "Learned potentials made this structure. NEP89 quenched the two films, and PET-MAD relaxed them, and then, with every mass set to 25 u, melted the middle of the stack at 5000 K, held it at 3200 K for 4.5 ps, cooled it to 1400 K in 9 ps and then to 100 K, and relaxed it. r²SCAN at 500 eV (PAW, Γ point, dipole correction) then relaxed it for up to 12 steps, towards 0.12 eV/Å. Atoms tagged 0 stayed where the potentials put them, and those tagged 2 moved as one body. The undoped stacks' and crystalline oxides' values were calculated beforehand in the DFT code, with the same PAW files. A threshold shift is the vacuum step of a blank, which is the same stack with a layer of HfO₂, less this stack's. The blank's layer has as many cations as this one. What HSE06 adds to the blank is taken from a blank with eight. No cell was tested for whether bonds still join the silica to the hafnia.", "check_against_measurements": "At this dose the method failed its check. With La, Al and Y, mean shifts from the blank were 0.37 V off, where predicting no shift gives 0.29, though the three came out in the measured order. From the stack with no layer, which wasn't the check's zero, they were 0.20 V off. The measured values were interpolated or scaled from other doses, and the other elements and quantities are unchecked at this one. Measured with Mg alone, in other stacks: −0.2 V (Ritzenthaler et al., ICICDT 2015) and −0.5 V (Sato et al., VLSI Symposium 2008), both at unknown doses. No measured shift was compared for Nb.", "limits": "There is no silicon channel, gate metal or fixed charge, and the layer was put at the interface by hand. The potentials have no explicit long-range electrostatics. PET-MAD's energies favour large dipoles more than r²SCAN's do, so it probably exaggerates differences between layers. The slab's free faces can set its gap. The melt's height is fixed by an assumed volume for each oxide, which the added thickness mostly repeats.", "note": "This is one small glass. Its step scatters from glass to glass by 0.6 to 1.2 V, depending on the layer, so only the mean of many is a prediction. A state's shares are as the DFT code divides it among the atoms, and another division would give other shares.", "zero_of_the_shifts": "The blank only adds HfO₂ to HfO₂, which should shift nothing, yet its vacuum step lies 0.41 ± 0.05 V from that of the stack with no layer, for an unknown cause. So the zero of these shifts is unsure by about that much, and those from the blank were mostly more negative than the measured ones. This layer's mean shift is negative from the blank and positive from the stack with no layer, so the calculation doesn't show which way it moves a threshold.", "threshold_shift_of_all_cells_V": {"mean": -0.16, "standard_error": 0.075, "cells": 128, "mean_from_the_stack_with_no_layer": 0.25}, "r2SCAN": {"vacuum_step_hafnia_less_silica_eV": -0.43, "slab_gap_eV": 2.503, "highest_filled_state_shares": {"Si": 0.0, "O": 0.93, "Hf": 0.04, "Mg": 0.02, "Nb": 0.01}, "lowest_empty_state_shares": {"Si": 0.01, "O": 0.31, "Hf": 0.02, "Mg": 0.0, "Nb": 0.66}, "threshold_shift_V": -2.152, "largest_force_left_eV_per_angstrom": 0.113, "dopants": {"Mg": {"effective_coordination_number": 4.19, "oxygen_bond_angstrom": 1.999, "share_of_its_oxygens_on_Si": 0.5, "share_of_its_oxygens_on_Hf": 0.5}, "Nb": {"effective_coordination_number": 5.01, "oxygen_bond_angstrom": 1.93, "share_of_its_oxygens_on_Si": 0.28, "share_of_its_oxygens_on_Hf": 0.6}}, "Si_O_Si_bridges": 38, "oxygens_on_one_Si": 20, "O_O_bonds": 0}, "structure_from_the_learned_potentials": {"cell_angstrom": [10.5, 10.5, 30.0], "elements": "Si O O O O O Si O O O O O Si Si O Si O O O Si O O O Si O Si Si Si O O Si Si O Si Si Si O O O Si Si O Si O O Si O O O O O Si O Si O O O O Si O Si O Si O O O O O O O O O O O O O O O Hf Hf O O O O O Hf Hf Hf Hf O O O O O O O Hf O Hf Hf O Hf O Hf Hf O O O O O Hf O O O O O O Hf O O O Hf O O Hf Hf O Hf O O Hf O Hf Hf O Hf O O O O O O Hf Hf Mg O O O Nb O Nb O Nb Mg O Mg O O O O O O Mg O Nb Mg Nb O O O O O O Nb O O Mg", "tags": "110111110011111110000100100001110110001000001000001010101010001011100111111222121221212111212211212222212221112112122112121111122212212211122211111111111111111111111111111111111", "positions_angstrom": [[9.972, 1.137, 11.579], [0.927, 5.496, 13.084], [5.498, 1.942, 7.694], [5.357, 7.646, 11.685], [10.31, 10.041, 11.753], [3.62, 7.992, 9.765], [2.559, 6.85, 9.352], [4.005, 6.784, 16.395], [8.62, 5.064, 6.594], [3.021, 6.167, 7.9], [5.499, 1.97, 12.12], [7.756, 4.647, 11.294], [5.005, 8.571, 10.416], [7.608, 1.817, 19.374], [1.109, 10.004, 17.506], [7.17, 7.19, 14.596], [1.357, 7.897, 12.183], [2.45, 4.68, 5.691], [6.457, 4.384, 7.923], [3.416, 8.642, 6.155], [3.221, 0.674, 7.334], [8.383, 5.916, 9.033], [1.993, 8.897, 6.951], [6.089, 3.212, 6.872], [9.691, 3.991, 14.414], [8.752, 9.887, 7.216], [2.376, 6.126, 6.385], [6.188, 8.374, 7.706], [5.011, 3.895, 5.868], [3.961, 1.743, 9.821], [1.946, 6.411, 12.219], [4.5, 1.093, 11.229], [9.232, 0.253, 5.917], [8.432, 5.855, 10.63], [0.689, 4.586, 14.399], [0.744, 7.982, 7.478], [3.233, 3.182, 7.687], [9.786, 8.64, 7.389], [1.088, 7.647, 9.056], [7.53, 5.58, 7.71], [8.826, 3.444, 6.495], [0.48, 1.343, 7.534], [0.002, 1.269, 5.974], [3.533, 9.895, 5.125], [2.19, 5.924, 10.627], [3.462, 3.5, 6.087], [7.404, 2.807, 6.024], [4.726, 8.61, 7.088], [8.807, 0.345, 8.535], [3.287, 2.171, 5.18], [5.742, 6.578, 14.076], [3.953, 1.818, 8.236], [8.48, 1.518, 11.857], [2.821, 0.724, 5.728], [3.418, 6.27, 12.903], [9.991, 2.781, 5.568], [4.997, 10.111, 10.806], [9.069, 2.975, 8.037], [4.68, 7.267, 13.101], [6.768, 6.92, 7.288], [9.789, 1.638, 8.594], [0.836, 6.633, 6.547], [8.119, 4.458, 14.545], [7.237, 9.408, 7.042], [3.175, 0.852, 12.115], [10.398, 1.698, 10.061], [1.623, 0.044, 14.351], [3.229, 7.18, 5.474], [1.272, 0.677, 5.213], [9.209, 7.063, 11.194], [7.037, 3.481, 13.893], [6.172, 8.403, 9.311], [2.508, 4.656, 18.111], [0.684, 5.563, 19.786], [9.226, 2.158, 18.67], [10.036, 5.411, 24.826], [1.979, 5.416, 24.865], [7.547, 3.668, 23.057], [1.096, 1.431, 18.307], [0.831, 0.161, 24.446], [4.644, 3.988, 19.325], [10.073, 3.66, 22.869], [1.98, 8.91, 24.865], [4.449, 4.176, 16.443], [4.78, 5.422, 24.807], [7.604, 8.979, 19.138], [3.411, 8.915, 23.331], [9.645, 3.636, 20.311], [2.625, 3.271, 16.208], [3.56, 8.932, 21.178], [4.782, 1.922, 24.809], [8.126, 0.255, 19.676], [10.073, 7.162, 22.869], [4.822, 7.167, 22.849], [1.063, 0.13, 19.94], [6.4, 9.617, 17.612], [8.664, 5.418, 23.353], [3.969, 6.937, 19.027], [8.663, 1.918, 23.353], [0.831, 7.163, 24.448], [7.549, 7.17, 23.058], [6.072, 0.17, 24.441], [4.781, 8.92, 24.805], [2.198, 9.062, 19.429], [0.832, 3.662, 24.448], [2.293, 0.162, 23.047], [4.821, 3.666, 22.853], [9.067, 2.002, 21.277], [3.664, 9.674, 16.591], [3.42, 5.384, 21.249], [6.073, 3.669, 24.44], [5.924, 0.68, 15.544], [6.178, 5.694, 20.987], [7.221, 5.42, 24.87], [9.895, 6.762, 16.81], [2.295, 3.666, 23.051], [10.036, 8.919, 24.825], [9.901, 7.088, 20.781], [6.327, 1.653, 20.712], [1.982, 1.912, 24.865], [1.078, 8.051, 20.604], [6.073, 7.17, 24.438], [8.994, 5.332, 21.27], [1.447, 7.535, 17.98], [4.873, 7.15, 20.776], [4.99, 0.645, 17.322], [8.512, 7.077, 19.092], [3.412, 1.915, 23.333], [7.223, 1.922, 24.875], [7.545, 0.172, 23.059], [5.886, 3.767, 20.907], [7.22, 8.921, 24.871], [3.411, 5.417, 23.333], [4.9, 0.197, 20.765], [2.292, 7.165, 23.046], [8.663, 8.921, 23.352], [8.869, 8.802, 21.107], [7.965, 4.387, 16.194], [1.054, 2.899, 19.824], [4.82, 0.168, 22.852], [10.04, 1.912, 24.822], [10.071, 0.159, 22.866], [2.822, 3.792, 20.208], [7.686, 10.089, 15.863], [5.578, 2.107, 14.238], [9.602, 4.7, 18.14], [6.438, 1.721, 18.2], [7.576, 3.51, 19.793], [0.022, 8.683, 16.62], [1.262, 5.099, 15.872], [4.521, 5.473, 17.776], [9.735, 9.252, 15.066], [8.139, 5.893, 17.512], [0.494, 9.175, 13.506], [7.351, 7.054, 16.232], [9.81, 0.163, 20.894], [3.626, 2.041, 14.83], [3.948, 10.386, 19.087], [1.472, 8.042, 15.241], [0.587, 1.908, 12.518], [6.339, 5.666, 18.141], [6.013, 8.868, 20.421], [0.026, 8.38, 10.824], [8.609, 1.206, 15.819], [3.28, 8.281, 15.56], [7.264, 2.914, 11.994], [2.147, 1.513, 13.528], [3.658, 2.111, 21.116], [4.096, 8.581, 13.872], [8.181, 6.022, 14.059], [0.707, 2.613, 16.763], [3.018, 1.861, 17.669], [7.267, 8.747, 14.305], [0.83, 5.734, 17.905], [1.742, 3.365, 14.284], [8.927, 9.23, 17.49], [9.203, 2.768, 16.732]]}, "structure_after_r2SCAN": {"cell_angstrom": [10.5, 10.5, 30.0], "elements": "Si O O O O O Si O O O O O Si Si O Si O O O Si O O O Si O Si Si Si O O Si Si O Si Si Si O O O Si Si O Si O O Si O O O O O Si O Si O O O O Si O Si O Si O O O O O O O O O O O O O O O Hf Hf O O O O O Hf Hf Hf Hf O O O O O O O Hf O Hf Hf O Hf O Hf Hf O O O O O Hf O O O O O O Hf O O O Hf O O Hf Hf O Hf O O Hf O Hf Hf O Hf O O O O O O Hf Hf Mg O O O Nb O Nb O Nb Mg O Mg O O O O O O Mg O Nb Mg Nb O O O O O O Nb O O Mg", "tags": "110111110011111110000100100001110110001000001000001010101010001011100111111222121221212111212211212222212221112112122112121111122212212211122211111111111111111111111111111111111", "positions_angstrom": [[9.94, 1.098, 11.546], [0.859, 5.447, 13.01], [5.498, 1.942, 7.694], [5.34, 7.532, 11.638], [10.278, 10.004, 11.706], [3.593, 7.978, 9.764], [2.544, 6.832, 9.346], [3.903, 6.798, 16.334], [8.62, 5.064, 6.594], [3.021, 6.167, 7.9], [5.451, 1.935, 12.103], [7.741, 4.596, 11.264], [4.985, 8.526, 10.424], [7.444, 1.815, 19.29], [0.988, 9.98, 17.426], [7.091, 7.146, 14.539], [1.339, 7.85, 12.13], [2.45, 4.68, 5.691], [6.457, 4.384, 7.923], [3.416, 8.642, 6.155], [3.221, 0.674, 7.334], [8.364, 5.917, 9.041], [1.993, 8.897, 6.951], [6.089, 3.212, 6.872], [9.61, 3.948, 14.306], [8.752, 9.887, 7.216], [2.376, 6.126, 6.385], [6.188, 8.374, 7.706], [5.011, 3.895, 5.868], [3.962, 1.68, 9.81], [1.901, 6.354, 12.171], [4.453, 1.04, 11.237], [9.232, 0.253, 5.917], [8.41, 5.825, 10.637], [0.608, 4.539, 14.326], [0.744, 7.982, 7.478], [3.233, 3.182, 7.687], [9.786, 8.64, 7.389], [1.078, 7.638, 9.051], [7.53, 5.58, 7.71], [8.826, 3.444, 6.495], [0.48, 1.343, 7.534], [0.002, 1.269, 5.974], [3.533, 9.895, 5.125], [2.157, 5.869, 10.583], [3.462, 3.5, 6.087], [7.404, 2.807, 6.024], [4.726, 8.61, 7.088], [8.807, 0.345, 8.535], [3.287, 2.171, 5.18], [5.674, 6.486, 14.042], [3.953, 1.818, 8.236], [8.436, 1.481, 11.757], [2.821, 0.724, 5.728], [3.368, 6.181, 12.855], [9.991, 2.781, 5.568], [4.96, 10.047, 10.876], [9.069, 2.975, 8.037], [4.632, 7.179, 13.052], [6.768, 6.92, 7.288], [9.789, 1.638, 8.594], [0.836, 6.633, 6.547], [8.052, 4.433, 14.48], [7.237, 9.408, 7.042], [3.102, 0.844, 12.089], [10.414, 1.689, 10.052], [1.581, -0.049, 14.321], [3.229, 7.18, 5.474], [1.272, 0.677, 5.213], [9.204, 7.014, 11.215], [6.969, 3.451, 13.838], [6.148, 8.414, 9.307], [2.373, 4.628, 18.039], [0.573, 5.533, 19.721], [9.062, 2.155, 18.597], [9.868, 5.41, 24.751], [1.811, 5.416, 24.79], [7.379, 3.668, 22.982], [0.985, 1.408, 18.236], [0.663, 0.16, 24.371], [4.485, 3.996, 19.257], [9.905, 3.66, 22.793], [1.812, 8.909, 24.79], [4.311, 4.203, 16.352], [4.612, 5.422, 24.732], [7.455, 8.972, 19.068], [3.243, 8.914, 23.255], [9.489, 3.616, 20.235], [2.512, 3.259, 16.171], [3.394, 8.932, 21.095], [4.614, 1.921, 24.733], [7.966, 0.247, 19.577], [9.905, 7.162, 22.794], [4.654, 7.166, 22.773], [0.916, 0.102, 19.859], [6.27, 9.596, 17.531], [8.496, 5.418, 23.278], [3.827, 6.93, 18.95], [8.495, 1.918, 23.278], [0.663, 7.162, 24.372], [7.381, 7.17, 22.982], [5.904, 0.17, 24.365], [4.612, 8.919, 24.729], [2.06, 9.038, 19.349], [0.664, 3.661, 24.372], [2.125, 0.162, 22.972], [4.652, 3.665, 22.777], [8.893, 1.989, 21.197], [3.537, 9.669, 16.478], [3.256, 5.392, 21.173], [5.905, 3.669, 24.365], [5.836, 0.627, 15.453], [6.018, 5.691, 20.915], [7.052, 5.419, 24.795], [9.782, 6.719, 16.746], [2.127, 3.665, 22.975], [9.868, 8.918, 24.75], [9.747, 7.08, 20.713], [6.166, 1.642, 20.609], [1.814, 1.911, 24.79], [0.932, 8.011, 20.495], [5.905, 7.169, 24.362], [8.852, 5.32, 21.189], [1.323, 7.509, 17.896], [4.721, 7.151, 20.708], [4.872, 0.622, 17.211], [8.375, 7.064, 19.019], [3.244, 1.914, 23.258], [7.055, 1.921, 24.8], [7.377, 0.171, 22.983], [5.726, 3.761, 20.839], [7.052, 8.921, 24.796], [3.243, 5.417, 23.258], [4.728, 0.199, 20.682], [2.124, 7.165, 22.97], [8.495, 8.92, 23.276], [8.725, 8.797, 21.027], [7.898, 4.367, 16.121], [0.898, 2.873, 19.749], [4.652, 0.168, 22.776], [9.872, 1.911, 24.746], [9.903, 0.158, 22.791], [2.652, 3.807, 20.132], [7.586, 10.037, 15.783], [5.504, 2.088, 14.192], [9.474, 4.677, 18.09], [6.302, 1.72, 18.088], [7.414, 3.51, 19.719], [-0.092, 8.64, 16.558], [1.139, 5.065, 15.806], [4.388, 5.467, 17.718], [9.629, 9.179, 14.99], [8.014, 5.865, 17.468], [0.431, 9.101, 13.467], [7.254, 7.034, 16.173], [9.65, 0.161, 20.812], [3.543, 1.983, 14.835], [3.821, 10.364, 18.991], [1.365, 7.979, 15.174], [0.509, 1.859, 12.538], [6.216, 5.622, 18.062], [5.857, 8.865, 20.342], [-0.003, 8.347, 10.787], [8.52, 1.145, 15.732], [3.174, 8.263, 15.457], [7.217, 2.866, 11.962], [2.079, 1.45, 13.529], [3.504, 2.118, 21.032], [4.032, 8.51, 13.773], [8.12, 5.997, 13.997], [0.578, 2.581, 16.691], [2.889, 1.86, 17.629], [7.165, 8.694, 14.211], [0.699, 5.711, 17.842], [1.679, 3.33, 14.226], [8.816, 9.189, 17.429], [9.077, 2.71, 16.663]]}, "run_times": ["melt and quench of 2 cells with the learned potential PET-MAD, 64 runs (177 atoms): 2,523 to 6,088 s each on 4 vCPUs (AMD EPYC, Intel Xeon).", "r²SCAN relaxation, 128 runs (177 atoms): 108 to 919 s each on 16 vCPUs (AMD EPYC, Intel Xeon).", "HSE06 single point, 4 runs (177 atoms): 481 to 632 s each on 16 vCPUs (AMD EPYC)."]}